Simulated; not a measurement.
{"formula": "SrLaAuIn", "space_group": "F-43m", "property": "plasma frequency and Fermi velocity", "method": {"name": "r²SCAN", "program": "The DFT code and BoltzTraP2 26.3.1", "known_error": "In our tests on 28 metals, its plasma frequencies missed the measured ones by 13% in the median and were mostly too high, most of all in the magnets Fe and FeSn, at 1.7 and 2.6 times the measured."}, "notes": ["BoltzTraP2 interpolated the bands from 165 irreducible k-points. The sums over the Fermi surface are at 300 K, without spin–orbit coupling. The plasma frequency is Drude's, unscreened. All electrons are taken to have one mean free path λ, which isn't calculated. Correlations that make electrons heavier are left out."], "values": {"plasma_frequency_eV": 4.45, "rms_fermi_velocity_1e5_m_per_s": 5.34, "resistivity_times_mean_free_path_1e-16_ohm_m2": 15.1}, "structure": {"cell": {"a": 7.794}, "sites": [["Sr", "4a", 0, 0, 0], ["La", "4b", 0.5, 0.5, 0.5], ["Au", "4c", 0.25, 0.25, 0.25], ["In", "4d", 0.75, 0.75, 0.75]], "relaxed_in": "r²SCAN", "starting_structure": "a calculated one from the Alexandria database"}, "ground_state": {"method": "r²SCAN", "program": "dft", "energy_above_hull_meV_per_atom": 93, "magnetic_order": "none"}, "notes_on_the_results": {"notes": ["On their own k-mesh, these sums have 0.79 states per eV and atom at the Fermi level."]}, "run_times": {"this_property": ["r²SCAN single point with band energies, 5 runs (4 atoms, 7×7×7 k-mesh): from 6 s (bands at 35 k-points) to 70 s (bands at 320 k-points) on 4 vCPUs, summing to 1.8 min.", "BoltzTraP2, band interpolation and Boltzmann transport, 3 runs (4 atoms, 3 bands): from 7 s (35 irreducible k-points) to 10 s (165 irreducible k-points) on 4 vCPUs (AMD EPYC), summing to 25 s.", "Together these used 8.8 vCPU-minutes."]}}